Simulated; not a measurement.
{"formula": "Ba2YCu3O6", "space_group": "P4/mmm", "property": "infrared spectrum", "method": {"name": "PBEsol+U (U = 7 eV on Cu), from the harmonic vibrations at Γ and the Born charges", "program": "dft", "known_error": "In our tests of r²SCAN on 200 measured infrared and Raman lines of 41 crystals, half of the frequencies were within 1.6% and nine in ten within 7%, soft ones worst, but no intensity was compared with a measurement; none of those tests was on a magnet or was in PBEsol+U."}, "notes": ["By symmetry, the optical modes are 4A1g + B1g + 5Eg, seen in Raman spectra alone; 5A2u + 6Eu, seen in infrared spectra alone; and B2u, seen in neither.", "The lines are at their harmonic, transverse frequencies. Stability away from Γ wasn't calculated. Intensities are areas, averaged over directions and for a mole of the formula as it's written. A relative one has the largest as 100, and is null where symmetry forbids the line. Brackets give the direction of the field that is absorbed. Only the main shares of the kinetic energy are given. A line with no motion named may still stretch bonds.", "The remaining notes are on the crystal's structure and ground state.", "r²SCAN can choose the wrong magnetic order, or give one to a crystal that really has none."], "caution": "The crystal's structure or ground state is in some doubt; see the notes after the results.", "structure": {"cell": {"a": 3.846, "c": 11.898}, "sites": [["Ba", "2g", 0, 0, 0.3061], ["Y", "1a", 0, 0, 0], ["Cu", "1d", 0.5, 0.5, 0.5], ["Cu", "2h", 0.5, 0.5, 0.1352], ["O", "2h", 0.5, 0.5, 0.3489], ["O", "4i", 0, 0.5, 0.1205]], "relaxed_in": "r²SCAN", "starting_structure": "a calculated one from the Materials Project"}, "values": {"infrared_active_lines": 11, "strongest_line_cm-1": 592, "its_intensity_km_per_mol": 1988, "total_intensity_km_per_mol": 7245, "highest_polar_longitudinal_frequency_cm-1": 648, "lines": [{"frequency_cm-1": 49, "symmetry": "Eg", "relative_intensity": null, "raman_active": true, "kinetic_energy": "Ba 82%"}, {"frequency_cm-1": 78, "symmetry": "Eu (⊥ c)", "relative_intensity": 0, "raman_active": false, "kinetic_energy": "Y 32%, Cu 28%, Ba 27%"}, {"frequency_cm-1": 105, "symmetry": "Eu (⊥ c)", "relative_intensity": 16, "raman_active": false, "kinetic_energy": "Cu 66%, Ba 27%"}, {"frequency_cm-1": 107, "symmetry": "A2u (∥ c)", "relative_intensity": 2, "raman_active": false, "kinetic_energy": "Cu 69%"}, {"frequency_cm-1": 123, "symmetry": "A1g", "relative_intensity": null, "raman_active": true, "kinetic_energy": "Ba 90%"}, {"frequency_cm-1": 130, "symmetry": "A1g", "relative_intensity": null, "raman_active": true, "kinetic_energy": "Cu 90%"}, {"frequency_cm-1": 135, "symmetry": "Eg", "relative_intensity": null, "raman_active": true, "kinetic_energy": "Cu 64%, O 23%"}, {"frequency_cm-1": 139, "symmetry": "A2u (∥ c)", "relative_intensity": 18, "raman_active": false, "kinetic_energy": "Cu 41%, Ba 38%, O 20%"}, {"frequency_cm-1": 162, "symmetry": "Eg", "relative_intensity": null, "raman_active": true, "kinetic_energy": "O 91%"}, {"frequency_cm-1": 170, "symmetry": "B2u", "relative_intensity": null, "raman_active": false, "kinetic_energy": "O 100%"}, {"frequency_cm-1": 174, "symmetry": "Eu (⊥ c)", "relative_intensity": 25, "raman_active": false, "kinetic_energy": "Y 53%, Cu 35%"}, {"frequency_cm-1": 202, "symmetry": "A2u (∥ c)", "relative_intensity": 5, "raman_active": false, "kinetic_energy": "Y 48%, Cu 25%, O 21%"}, {"frequency_cm-1": 218, "symmetry": "Eu (⊥ c)", "relative_intensity": 41, "raman_active": false, "kinetic_energy": "O 86%"}, {"frequency_cm-1": 320, "symmetry": "Eu (⊥ c)", "relative_intensity": 76, "raman_active": false, "kinetic_energy": "O 83%, Cu 16%"}, {"frequency_cm-1": 323, "symmetry": "B1g", "relative_intensity": null, "raman_active": true, "kinetic_energy": "O 100%"}, {"frequency_cm-1": 343, "symmetry": "A2u (∥ c)", "relative_intensity": 58, "raman_active": false, "kinetic_energy": "O 61%, Y 30%"}, {"frequency_cm-1": 350, "symmetry": "Eg", "relative_intensity": null, "raman_active": true, "kinetic_energy": "O 88%"}, {"frequency_cm-1": 430, "symmetry": "A1g", "relative_intensity": null, "raman_active": true, "kinetic_energy": "O 98%"}, {"frequency_cm-1": 564, "symmetry": "A1g", "relative_intensity": null, "raman_active": true, "kinetic_energy": "O 99%", "motion": "stretches Cu–O"}, {"frequency_cm-1": 584, "symmetry": "Eg", "relative_intensity": null, "raman_active": true, "kinetic_energy": "O 86%", "motion": "stretches Cu–O"}, {"frequency_cm-1": 592, "symmetry": "Eu (⊥ c)", "relative_intensity": 100, "raman_active": false, "kinetic_energy": "O 87%", "motion": "stretches Cu–O"}, {"frequency_cm-1": 617, "symmetry": "A2u (∥ c)", "relative_intensity": 23, "raman_active": false, "kinetic_energy": "O 72%, Cu 27%", "motion": "stretches Cu–O"}]}, "ground_state": {"method": "r²SCAN", "program": "dft", "energy_above_hull_meV_per_atom": 0, "magnetic_order": "antiferromagnetic"}, "notes_on_the_results": {"notes": ["In r²SCAN the gap is under 0.3 eV, so the crystal was relaxed again in PBEsol+U, with a U of 7 eV on Cu. These results are for that crystal, and the structure that is given is the one from which it began. The new cell is 1.5% smaller, and its gap on the k-mesh is 0.60 eV.", "The Born charges, as means over directions and each element's atoms, are 2.78 for Ba, 3.90 for Y, 1.42 for Cu and −2.29 for O.", "The remaining notes are on the crystal's structure and ground state.", "Without a U, the gap in r²SCAN of a compound with moments on an open d shell can be several times too narrow."]}, "run_times": {"this_property": ["PBEsol+U single point, 5 runs (24 atoms, spin-polarised): from 11 s (16 k-points, light settings) to 43 s (128 k-points) on 4 vCPUs (AMD EPYC), summing to 1.7 min.", "PBEsol+U search for the lowest filling of the orbitals, 2 runs (24 atoms, 8 k-points, spin-polarised, light settings): 8 to 62 s each on 4 vCPUs (AMD EPYC).", "PBEsol+U relaxation (24 atoms, 64 k-points, spin-polarised, 7 steps): 26 s on 16 vCPUs (AMD EPYC).", "PBEsol+U single point with band energies, 2 runs (24 atoms, 128 k-points, spin-polarised): 11 s (bands at 16 k-points) and 24 s (bands at 55 k-points) on 16 vCPUs (AMD EPYC).", "PBEsol+U DFPT Γ-point phonons, permittivity and Born charges with their ground state (24 atoms, 64 k-points, 288-point k-mesh for the field's response in a reduced basis, spin-polarised): 17 min on 32 vCPUs (AMD EPYC).", "Together these used 9.3 vCPU-hours."]}}